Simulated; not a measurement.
{"formula": "BaAsS3", "space_group": "P2_1/c", "property": "relaxed structure and formation energy", "method": {"name": "r²SCAN+rVV10", "program": "dft", "known_error": "On compounds with a large volume per atom in our tests, it missed measured formation enthalpies by 0.06 eV per atom and volumes by 1.7% on average. Its competing phases and elements may have used one too. Put on one zero, their energies agreed within 0.13 meV per atom in nine of ten, but about one magnetic run in fifty ended in another state."}, "notes": ["A learned potential took the relaxation's first steps, and DFT finished it. No distortion of lower symmetry was looked for, except any that an order of spins or orbitals brings, so the crystal may be unstable against one.", "The hull is built from a list of measured and predicted phases of these elements, in the same method. Most of those were relaxed by a learned potential and then loosely by DFT, which in a few left the potential's cell as it was.", "A label such as S1 counts that element's sites, in the structure's order.", "The formation energy is relative to bcc Ba, grey As and orthorhombic S₈.", "Our list of phases has no other structure of this formula, so none was compared.", "The gap in r²SCAN+rVV10 is typically 20 to 30% too narrow, by our tests."], "structure": {"cell": {"a": 6.866, "b": 7.967, "c": 11.944, "beta": 123.69}, "sites": [["Ba", "4e", 0.2004, 0.1068, 0.247], ["As", "4e", 0.1303, 0.6149, 0.0685], ["S", "4e", 0.1118, 0.1971, 0.95], ["S", "4e", 0.2972, 0.6976, 0.9698], ["S", "4e", 0.3517, 0.5114, 0.2665]], "relaxed_in": "r²SCAN+rVV10", "before_relaxation": {"source": "a calculated one from the Alexandria database", "space_group": "P2_1/c", "cell": {"a": 7.109, "b": 8.178, "c": 12.068, "beta": 124.06}, "sites": [["Ba", "4e", 0.2065, 0.1128, 0.2479], ["As", "4e", 0.1348, 0.6117, 0.0698], ["S", "4e", 0.0925, 0.199, 0.9425], ["S", "4e", 0.2889, 0.6922, 0.966], ["S", "4e", 0.3618, 0.5081, 0.2668]]}}, "values": {"formation_energy_eV_per_atom": -1.177, "energy_above_hull_meV_per_atom": 5, "cohesive_energy_eV_per_atom": 4.08, "band_gap_eV": 2.55, "gap_is_direct": false, "least_direct_gap_eV": 2.66, "density_g_per_cm3": 3.77, "volume_Å3_per_atom": 27.18, "magnetic_order": "none", "dimensions_of_bonding": 3, "is_polar": false, "nearest_neighbours_Å": {"As–S": 2.14, "Ba–S": 3.21}, "neighbours": {"Ba": "9 S at 3.21 to 3.78 Å", "As": "3 S (1 at 2.14, 1 at 2.15 and 1 at 2.16 Å) and 1 As at 2.45 Å", "S1": "1 As at 2.16 Å and 3 Ba (1 at 3.21, 1 at 3.22 and 1 at 3.33 Å)", "S2": "1 As at 2.15 Å and 3 Ba (1 at 3.30, 1 at 3.32 and 1 at 3.38 Å)", "S3": "1 As at 2.14 Å and 3 Ba (1 at 3.26, 1 at 3.35 and 1 at 3.78 Å)"}, "shortest_distances_of_other_pairs_Å": {"Ba–As": 3.84}, "lowest_mixture_of_other_formulas": [{"formula": "Ba3As2S8", "space_group": "P2_1/c", "share_of_atoms": 0.65, "formation_energy_eV_per_atom": -1.333, "structure_is_by_analogy": true}, {"formula": "BaAs2S4", "space_group": "P2_1/c", "share_of_atoms": 0.35, "formation_energy_eV_per_atom": -0.904, "structure_is_by_analogy": true}], "energy_above_that_mixture_meV_per_atom": 5}, "notes_on_the_results": {"notes": ["Through its 9 S, Ba shares faces with 2 Ba, edges with 2 Ba and 3 As, and corners with 8 Ba and 3 As. Through its 3 S, As shares edges with 3 Ba, and corners with 3 Ba.", "The relaxed crystal is itself among the listed phases, one built by analogy with a form of BaPS₃.", "No moments survive from a start with parallel spins.", "The band gap is indirect, from a point near k = (0.43, 0, −0.36) to the zone-boundary point k = (0.5, 0, 0). At their nearest, the two edges' k-points lie 0.28 Å⁻¹ apart. The least direct gap lies at a point near k = (0.01, 0.2, −0.11). Here k is in the reciprocal axes of the conventional cell."]}, "run_times": {"relaxation_and_ground_state": ["The learned potential PET-MAD, first guess at the structure, which DFT may not use (20 atoms): 13 s on 4 vCPUs (AMD EPYC).", "r²SCAN+rVV10 single point, 2 runs (20 atoms): 9 s (72 k-points) and 11 s (24 k-points, spin-polarised) on 16 vCPUs (AMD EPYC).", "r²SCAN+rVV10 relaxation (20 atoms, 24 k-points, 7 steps): 14 s on 16 vCPUs (AMD EPYC).", "r²SCAN+rVV10 single point with band energies, 3 runs (20 atoms, 24 k-points): from 14 s (bands at 54 k-points) to 16 s (bands at 51 k-points) on 16 vCPUs (AMD EPYC), summing to 45 s.", "Together these used 22 vCPU-minutes."]}}